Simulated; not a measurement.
{"formula": "BaP2TeO8", "space_group": "R32", "property": "spin–orbit splittings at the band edges", "method": {"name": "r²SCAN with spin–orbit coupling", "program": "dft", "known_error": "In our tests on 11 semiconductors with no atom heavier than tellurium, r²SCAN's split-off energies were typically 5% under the measured ones (in Carrier and Wei, arXiv:cond-mat/0403409), while its gaps are usually too narrow, and its spin splittings have had only one test against measurement (Sakano et al., arXiv:1205.3005)."}, "notes": ["The bands, and so the gap, were made self-consistent with spin–orbit coupling, with no atom moved.", "Coordinates of k are in the reciprocal axes of the conventional cell.", "The remaining notes are on the crystal's structure and ground state.", "The gap in r²SCAN is typically 20 to 30% too narrow, by our tests.", "With spin–orbit coupling a gap in r²SCAN is usually too narrow, so it needn't be nearer the real one than the gap without."], "values": {"r²SCAN_gap_without_the_coupling_eV": 3.55, "r²SCAN_gap_with_the_coupling_eV": 3.22, "valence_top_at": "zone-boundary point k = (0.5, 0, 0.5)", "conduction_bottom_at": "near k = (0, 0, 0.31)", "valence_spin_splitting_meV": 0, "valence_spin_splitting_coefficient_α_eV_Å": "under 0.05", "conduction_spin_splitting_meV": 47, "conduction_spin_splitting_coefficient_α_eV_Å": 0.31}, "structure": {"cell": {"a": 4.898, "c": 23.916}, "sites": [["Ba", "3a", 0, 0, 0], ["P", "6c", 0, 0, 0.2465], ["Te", "3b", 0, 0, 0.5], ["O", "6c", 0, 0, 0.3098], ["O", "18f", 0.0156, 0.3064, 0.2251]], "relaxed_in": "r²SCAN", "starting_structure": "a calculated one from the Alexandria database"}, "ground_state": {"method": "r²SCAN", "program": "dft", "energy_above_hull_meV_per_atom": 79, "magnetic_order": "none"}, "notes_on_the_results": {"notes": ["Without the coupling, neither edge is a threefold level that lies clear of the other bands, so no split-off energy is given.", "Spins at the valence edge: the band's two branches lie within 1 meV of each other. Near the zone-boundary point k = (0.5, 0, 0.5) they have no splitting that is linear in k, or one with a coefficient under 0.05 eV Å. The fit gives about 0.012, which is too small to be resolved here.", "Spins at the conduction edge: the band's two branches lie 47 meV apart. The edge lies 0.082 Å⁻¹ from Γ, where time reversal makes them meet, and 12 meV lower than the band there. Near Γ they part by 2αk, with a linear coefficient α of 0.31 eV Å along [0 0 1] and next to nothing across it. The spins keep mostly to one axis, along [0 0 1]. Their component along it makes up 100% of their squared length, with each direction of k weighted by its splitting squared. Rashba's pattern makes up 0% of the spins' squared length, with the same weights."]}, "run_times": {"this_property": ["r²SCAN+SOC single point with band energies (12 atoms, 64 k-points, with a search for the band edges over many further k-points): 21 s on 16 vCPUs (AMD EPYC)."]}}